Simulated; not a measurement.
{"formula": "LiIO3", "space_group": "P6_3", "property": "relaxed structure and ground state", "method": {"name": "PBE+D3", "program": "dft", "in_general": "The crystal is relaxed with density functional theory in a plane-wave PAW code, using PBE+D3, with spin. That is PBE, a GGA functional, with the D3(BJ) correction for dispersion forces. DFT starts from a learned potential's guess (PET-MAD or PET-OMat) where that lies near the starting structure, and from the starting structure too where the guess goes far. A few collinear magnetic orders are tried wherever a moment survives, and the relaxation keeps the starting symmetry unless such an order lowers it. All this is at 0 K, for perfectly ordered crystals, without zero-point energy, spin–orbit coupling or a Hubbard U."}, "values": {"volume_Å3_per_atom": 13.08, "density_g_per_cm3": 4.62, "formation_energy_eV_per_atom": -1.005, "band_gap_eV": 3.42, "least_direct_gap_eV": 3.6, "magnetic_order": "none"}, "structure": {"cell": {"a": 5.439, "c": 5.105}, "sites": [["Li", "2a", 0, 0, 0], ["I", "2b", "1/3", "2/3", 0.0688], ["O", "6c", 0.0785, 0.7396, 0.2389]], "relaxed_in": "PBE+D3", "starting_structure": "a measured one from the Crystallography Open Database", "before_relaxation": {"space_group": "P6_3", "cell": {"a": 5.478, "c": 5.17}, "sites": [["Li", "2a", 0, 0, 0], ["I", "2b", "1/3", "2/3", 0.089], ["O", "6c", 0.094, 0.7515, 0.2542]]}}, "measured": ["Measured at an unlisted temperature: a = 5.478 Å and c = 5.170 Å (Acta Crystallographica 21, 841, 1966; COD 2310421). The relaxed volume is 2.7% smaller. In the measured cell, the relaxed fractional coordinates put every atom within 0.08 Å of its measured place."], "notes_on_the_results": {"notes": ["Relaxed LiIO₃: space group P6_3, 10 atoms in the primitive cell, 13.08 Å³ per atom, 4.62 g/cm³", "Neighbours: Li has 6 O (3 at 2.07 and 3 at 2.14 Å) [LiO₆ octahedron, angles 85 to 93°]. I has 3 O at 1.84 Å [IO₃ trigonal pyramid]. O has 1 I at 1.84 Å and 2 Li at 2.07 and 2.14 Å. The shortest Li–Li distance is 2.55 Å.", "Formation energy: −1.005 eV per atom, from bcc Li (space group Im-3m), solid I₂ (space group Cmce) and O₂ molecules.", "Magnetism: no moments survive from a start with parallel spins.", "Band gap (PBE+D3): 3.42 eV, indirect, from a point near k = (0.08, 0, 0) to K. The least direct gap is 3.60 eV, at a point near k = (0.33, 0.33, 0.06). Here k is in the reciprocal axes of the conventional cell."]}, "run_times": {"this_calculation": ["PBE+D3 single point, 2 runs (10 atoms): 6 s (392 k-points) and 8 s (5×5×5 k-mesh, spin-polarised) on 4 vCPUs (Intel Xeon).", "PBE+D3 relaxation (10 atoms, 5×5×5 k-mesh, 7 steps): 20 s on 4 vCPUs (Intel Xeon).", "PBE+D3 single point with band energies, 3 runs (10 atoms, 5×5×5 k-mesh): from 6 s (bands at 30 k-points) to 10 s (bands at 73 k-points) on 4 vCPUs (Intel Xeon), summing to 24 s.", "s-dftd3, D3 dispersion energies at several volumes (10 atoms): 1 s on 4 vCPUs (Intel Xeon).", "Together these used 3.9 vCPU-minutes."]}}